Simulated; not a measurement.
{"formula": "Li2FePd3O8", "space_group": "R-3m", "property": "relaxed structure and formation energy", "method": {"name": "r²SCAN", "program": "dft", "known_error": "On oxides and halides in our tests, it missed measured formation enthalpies by 0.07 eV per atom and volumes by 1% on average. Its competing phases and elements may have used any of our builds. Put on one zero, their energies agreed within 0.13 meV per atom in nine of ten, but about one magnetic run in fifty ended in another state."}, "notes": ["A learned potential took the relaxation's first steps, and DFT finished it. No distortion of lower symmetry was looked for, except any that an order of spins or orbitals brings, so the crystal may be unstable against one.", "The hull is built from a list of measured and predicted phases of these elements, in the same method. Most of those were relaxed by a learned potential and then loosely by DFT, which in a few left the potential's cell as it was.", "In our tests the cohesive energies of 22 transition metals missed by 0.4 eV per atom on average, and a compound carries its elements' errors in proportion.", "The states at the Fermi level are averaged over about 0.1 eV.", "A label such as O1 counts that element's sites, in the structure's order.", "Our list of phases has no other structure of this formula, so none was compared.", "Without a U, r²SCAN can turn an insulating oxide or halide with moments into a metal.", "r²SCAN can give a metal moments that are too large, or that the real one lacks, and can choose the wrong order."], "caution": "Some of these results are doubtful; see the notes after them.", "structure": {"cell": {"a": 6.096, "c": 14.449}, "sites": [["Li", "6c", 0, 0, 0.3829], ["Fe", "3a", 0, 0, 0], ["Pd", "9d", 0.5, 0, 0.5], ["O", "6c", 0, 0, 0.2406], ["O", "18h", 0.1496, 0.8504, 0.0885]], "relaxed_in": "r²SCAN", "before_relaxation": {"source": "a guess, made by putting other elements into another crystal's structure, and relaxing or resizing it with learned potentials", "space_group": "R-3m", "cell": {"a": 6.029, "c": 14.469}, "sites": [["Li", "6c", 0, 0, 0.3812], ["Fe", "3a", 0, 0, 0], ["Pd", "9d", 0.5, 0, 0.5], ["O", "6c", 0, 0, 0.2389], ["O", "18h", 0.15, 0.85, 0.0859]]}}, "values": {"formation_energy_eV_per_atom": -1.097, "energy_above_hull_meV_per_atom": 33, "cohesive_energy_eV_per_atom": 4.16, "band_gap_eV": 0.0, "states_at_fermi_level_per_eV_per_atom": 0.18, "unenhanced_sommerfeld_coefficient_mJ_per_K2_per_mol_of_atoms": 0.43, "density_g_per_cm3": 5.54, "volume_Å3_per_atom": 11.07, "magnetic_order": "ferromagnetic", "kind_of_order_is_decided_in_this_method": false, "net_moment_μB_per_formula_unit": 4.0, "dimensions_of_bonding": 3, "is_polar": false, "nearest_neighbours_Å": {"Li–O": 2.02, "Pd–O": 2.02, "Fe–O": 2.03}, "neighbours": {"Li": "4 O (3 at 2.02 and 1 at 2.05 Å) [LiO₄ tetrahedron, angles 106 to 113°]", "Fe": "6 O at 2.03 Å [FeO₆ octahedron, angles 85 to 95°]", "Pd": "6 O (4 at 2.02 and 2 at 2.06 Å) [PdO₆ octahedron, angles 83 to 97°]", "O1": "1 Li at 2.05 Å and 3 Pd at 2.06 Å", "O2": "1 Li at 2.02 Å, 2 Pd at 2.02 Å and 1 Fe at 2.03 Å"}, "shortest_distances_of_other_pairs_Å": {"Fe–Pd": 2.98, "Pd–Pd": 3.05, "Li–Li": 3.39, "Li–Pd": 3.49, "Li–Fe": 3.59}, "lowest_mixture_of_other_formulas": [{"formula": "Li4Pd5O12", "space_group": "C2/c", "share_of_atoms": 0.675, "formation_energy_eV_per_atom": -1.047, "structure_is_from": "our own calculations"}, {"formula": "Fe2O3", "space_group": "R-3c", "share_of_atoms": 0.179, "formation_energy_eV_per_atom": -1.688, "structure_is_from": "the Materials Project"}, {"formula": "LiPd3O4", "space_group": "P-43n", "share_of_atoms": 0.114, "formation_energy_eV_per_atom": -0.94, "structure_is_by_analogy": true}, {"formula": "PdO2", "space_group": "Pnnm", "share_of_atoms": 0.032, "formation_energy_eV_per_atom": -0.449, "structure_is_by_analogy": true}], "energy_above_that_mixture_meV_per_atom": 33}, "notes_on_the_results": {"notes": ["Through its 4 O, Li shares corners with 3 Fe and 9 Pd. Through its 6 O, Fe shares edges with 6 Pd, and corners with 6 Li. Through its 6 O, Pd shares edges with 2 Fe and 4 Pd, and corners with 6 Li.", "The formation energy is relative to bcc Li, ferromagnetic bcc Fe, fcc Pd (ferromagnetic in r²SCAN, unlike the real metal; the moments lower that metal by about 10 meV per Pd atom) and O₂ molecules.", "The relaxed crystal is itself among the listed phases, one built by analogy with a form of Li₂Mn₃FeO₈.", "The magnetic order is undecided, since the lowest states are too close to rank with confidence.", "The Fe ions lie on a symmetry axis and, by a rough count from the net moment, may have their d level partly filled. Uniform strains that split it led to no clearly lower state, but no run started from a Jahn–Teller distortion that alternates from ion to ion. So r²SCAN could have missed a gap that needs such a distortion, or an order of the orbitals or charges.", "Its Fermi level lies about 0.4 eV above a gap of about 0.4 eV, with 1 electron between them for every 14 atoms."]}, "run_times": {"relaxation_and_ground_state": ["The learned potential PET-OMat, first guess at the structure, which DFT may not use (14 atoms): 8 s on 4 vCPUs (Intel Xeon).", "r²SCAN single point, 7 runs (14 atoms): from 13 s to 35 s (both of those: 5×5×5 k-mesh, spin-polarised, light settings) on 4 vCPUs (Intel Xeon), summing to 2.4 min.", "r²SCAN single point, 13 runs (spin-polarised): from 7 s to 54 s (both of those: 28 atoms, 108 k-points, light settings) on 16 vCPUs, summing to 4.5 min.", "r²SCAN relaxation, 3 runs: from 13 s (14 atoms, 7×7×7 k-mesh, 7 steps) to 3.9 min (28 atoms, 147 k-points, spin-polarised, 10 steps) on 16 vCPUs (Intel Xeon), summing to 4.4 min.", "r²SCAN single point with band energies, 6 runs (14 atoms, 784 k-points, spin-polarised): from 10 s (bands at 26 k-points) to 34 s (bands at 15 k-points) on 16 vCPUs, summing to 2.1 min.", "Together these used 3.1 vCPU-hours."]}}